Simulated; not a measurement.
{"formula": "Ag2Nb4O11", "space_group": "R3c", "property": "band gap under pressure", "method": {"name": "r²SCAN, from cells of slightly less and more volume with the shape and atoms relaxed, at 0 K", "program": "dft", "known_error": "In our tests of r²SCAN on nine mostly stiff crystals without moments, the gap's dE/d ln V was on average 1.0 eV from the measured one and its dE/dP 7 meV per GPa, though a soft crystal's error per GPa can be many times that."}, "notes": ["The remaining notes are on the crystal's structure and ground state.", "A measured crystal that otherwise matches it is reported with a distortion to a lower symmetry, which the calculated one lacks.", "r²SCAN puts Cu's and Ag's filled d levels too high, so such a compound's gap is typically 0.8 to 1.5 eV too narrow, and can close."], "caution": "Some of these results are doubtful; see the notes after them.", "structure": {"cell": {"a": 6.208, "c": 37.245}, "sites": [["Ag", "6a", 0, 0, 0], ["Ag", "6a", 0, 0, 0.1585], ["Nb", "6a", 0, 0, 0.3272], ["Nb", "18b", 0.0038, 0.3663, 0.0795], ["O", "6a", 0, 0, 0.2405], ["O", "6a", 0, 0, 0.4263], ["O", "18b", 0.0356, 0.2772, 0.3634], ["O", "18b", 0.0833, 0.3878, 0.4685], ["O", "18b", 0.0856, 0.4176, 0.2484]], "relaxed_in": "r²SCAN", "starting_structure": "a calculated one from the Materials Project"}, "values": {"gap_slope_with_pressure_meV_per_GPa": -20.4, "gap_slope_with_log_volume_eV": 3.15, "least_direct_gap_slope_with_log_volume_eV": 3.31, "hydrostatic_bulk_modulus_GPa": 154}, "ground_state": {"method": "r²SCAN", "program": "dft", "energy_above_hull_meV_per_atom": 5, "band_gap_eV": 2.72, "magnetic_order": "none"}, "notes_on_the_results": {"notes": ["With 2% less and more volume (steps of 0.02 in ln V), and the shape and atoms relaxed, the pressure changes by +3.27 and −2.90 GPa, which is a bulk modulus of 154 GPa. Each 1% of volume changes a by 0.27% and c by 0.47%.", "The r²SCAN gap changes by −62 meV when squeezed and by +64 meV when stretched, so dE/d ln V is 3.15 eV and dE/dP is −20.4 meV per GPa.", "The least direct gap changes by −65 meV when squeezed and by +67 meV when stretched, so its dE/d ln V is 3.31 eV and its dE/dP is −21.5 meV per GPa.", "In this method a strain lowers the structure's energy, so it is mechanically unstable, and these results are for it with its symmetry kept."]}, "run_times": {"this_property": ["r²SCAN relaxation in a fixed cell, 5 runs (34 atoms, 100 k-points): from 10 s (1 step) to 68 s (7 steps) on 16 vCPUs, summing to 2.8 min.", "r²SCAN single point with band energies, 3 runs (34 atoms, 32 k-points): from 11 s to 22 s (both of those: bands at 18 k-points) on 16 vCPUs, summing to 45 s.", "Together these used 57 vCPU-minutes."]}}